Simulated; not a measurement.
{"material": "amorphous Sn₀.₉Zr₀.₁O₂ on AlGaAs₂", "family": "amorphous insulators on silicon, germanium and other cubic channels", "design": {"channel": "AlGaAs2", "host": "Sn", "guest": "Zr", "share": 0.1, "nitrogen": 0}, "what": "one periodic stack of amorphous Sn₀.₉Zr₀.₁O₂ and AlGaAs₂(001), with two interfaces", "formula": "Al24Ga24Sn41Zr5As40O104", "method": "A stack is periodic, with two abrupt interfaces on AlGaAs₂(001), and has no native oxide, interlayer, hydrogen or fixed charge. Both of the channel's faces end in Al and Ga. The insulator has just enough extra anions to take the electrons of the faces' cut bonds. The channel is an unstrained, ordered cell of eight atoms, and not a random alloy. The insulator was melted and quenched between the faces by the learned potential PET-MAD, with every mass set to 25 u, under restraints that keep the channel whole, its back bonds free of anions, the anions apart and the film unpolarised. Then r²SCAN relaxed it for up to about eight steps at one k-point, with the channel's inner planes held, and lined up the two sides by the potentials at their atoms. The insulator's edges are medians over 6 cells of the glass alone, which PET-MAD quenched and r²SCAN relaxed. They are from PBE0 with 1/ε∞ of exact exchange, in one snapshot of PET-MAD's zero-point and 300 K vibrations. The channel's edges are HSE06's at r²SCAN's lattice, with the valence edge raised as spin–orbit coupling raises r²SCAN's. The code is our DFT code, but for the channel's lattice and spin–orbit shift and the glass's ε∞, which are VASP's.", "check_against_measurements": {"summary": "This method failed its check, against internal photoemission from one group on 12 channels and photoemission from seven groups on silicon. Between channels, a change in the insulator's conduction edge over the channel's valence edge was 0.68 eV off (root mean square), where 0.5 was allowed and predicting no change gives 0.70. A change of insulator was 0.69 eV off for electrons, against 0.64, and 0.87 for holes, against 0.92. Without silica, both were about twice as far off as predicting no change. Against internal photoemission, the conduction edges of insulators other than silica lay 0.5 eV too low on silicon, on average, and 0.5 eV too high on germanium. Barriers for holes were 0.7 eV too high on average, and Al₂O₃'s and HfO₂'s on silicon 0.9 to 2.3 eV too high. Nine of the alloy channels weren't compared, SiGe among them. The channel's gap, which the barrier for electrons subtracts, is unchecked, as are the density, the permittivity and the bonds.", "properties": {}}, "caveats": ["The potential feels no long-range field, and it sets where the ions near the interface end up, and so the interface's dipole. Melting eight pairs again in r²SCAN moved their mean barriers by up to 0.7 eV, and the standard errors leave that out.", "A stack has a gap if r²SCAN gives it over 0.3 eV at its one k-point. The others are averaged in, and the mean is unsound if they are the majority.", "By our own rule, a cell is partly crystallised if its cations' strongest Bragg peak is over half a perfect crystal's. Glassy ones have 0.15 to 0.4 of it, and some lie between.", "The hybrid's gaps of these glasses can miss those of real films by about 2 eV either way. Silica's is 9.9 eV against a measured 8.9 (Afanas'ev and Stesmans, 2000)."], "this_stack": {"electron_barrier_ev": null, "hole_barrier_ev": null, "r2scan_gap_at_one_k_point_ev": 0.07}, "mean_of_all_stacks": {"electron_barrier_ev": null, "hole_barrier_ev": null, "percent_with_a_gap": 0.0}, "partly_crystallised": false, "strongest_bragg_peak_of_the_cations": 0.324, "mean_atom_of_the_channel_faces": {"bonds_to_insulator_anions": 2.312, "bonds_to_insulator_cations": 0.25, "bonds_along_the_face": 0.0, "share_with_under_four_bonds": 0.0}, "largest_force_left_ev_angstrom": 0.108, "quench_ps": 14.4, "structure_from_learned_potential": {"lattice_angstrom": [[11.347, 0.0, 0.0], [0.0, 11.347, 0.0], [0.0, 0.0, 32.993]], "sites_fractional": [["Al", 0.0265, 0.0203, 0.4342], ["Ga", 0.232, 0.2407, 0.4227], ["Al", 0.001, 0.5142, 0.4397], ["Ga", 0.2477, 0.6979, 0.4259], ["Al", 0.5155, 0.0247, 0.45], ["Ga", 0.7928, 0.2837, 0.4268], ["Al", 0.5269, 0.5302, 0.4316], ["Ga", 0.7312, 0.7299, 0.4246], ["As", 0.1162, 0.3833, 0.3859], ["As", 0.3837, 0.1171, 0.3914], ["As", 0.1338, 0.8696, 0.3916], ["As", 0.3887, 0.6139, 0.3811], ["As", 0.6295, 0.3788, 0.3897], ["As", 0.8851, 0.1232, 0.3872], ["As", 0.6171, 0.8862, 0.3897], ["As", 0.8802, 0.6239, 0.3861], ["Al", 0.0031, 0.2512, 0.3437], ["Ga", 0.2547, 0.9973, 0.3469], ["Al", 0.0022, 0.7549, 0.3457], ["Ga", 0.2479, 0.4942, 0.3433], ["Al", 0.5005, 0.2494, 0.3469], ["Ga", 0.7491, 0.0002, 0.3463], ["Al", 0.5054, 0.7579, 0.3442], ["Ga", 0.7524, 0.5018, 0.3444], ["As", 0.1246, 0.125, 0.3009], ["As", 0.3754, 0.375, 0.3009], ["As", 0.1246, 0.625, 0.3009], ["As", 0.3754, 0.875, 0.3009], ["As", 0.6246, 0.125, 0.3009], ["As", 0.8754, 0.375, 0.3009], ["As", 0.6246, 0.625, 0.3009], ["As", 0.8754, 0.875, 0.3009], ["Al", 0.0, 0.0, 0.2579], ["Ga", 0.25, 0.25, 0.2579], ["Al", 0.0, 0.5, 0.2579], ["Ga", 0.25, 0.75, 0.2579], ["Al", 0.5, 0.0, 0.2579], ["Ga", 0.75, 0.25, 0.2579], ["Al", 0.5, 0.5, 0.2579], ["Ga", 0.75, 0.75, 0.2579], ["As", 0.1246, 0.375, 0.215], ["As", 0.3754, 0.125, 0.215], ["As", 0.1246, 0.875, 0.215], ["As", 0.3754, 0.625, 0.215], ["As", 0.6246, 0.375, 0.215], ["As", 0.8754, 0.125, 0.215], ["As", 0.6246, 0.875, 0.215], ["As", 0.8754, 0.625, 0.215], ["Al", 0.0, 0.25, 0.172], ["Ga", 0.25, 0.0, 0.172], ["Al", 0.0, 0.75, 0.172], ["Ga", 0.25, 0.5, 0.172], ["Al", 0.5, 0.25, 0.172], ["Ga", 0.75, 0.0, 0.172], ["Al", 0.5, 0.75, 0.172], ["Ga", 0.75, 0.5, 0.172], ["As", 0.1246, 0.125, 0.129], ["As", 0.3754, 0.375, 0.129], ["As", 0.1246, 0.625, 0.129], ["As", 0.3754, 0.875, 0.129], ["As", 0.6246, 0.125, 0.129], ["As", 0.8754, 0.375, 0.129], ["As", 0.6246, 0.625, 0.129], ["As", 0.8754, 0.875, 0.129], ["Al", 0.9946, 0.9982, 0.0853], ["Ga", 0.2481, 0.253, 0.0861], ["Al", 0.9956, 0.5031, 0.0845], ["Ga", 0.2539, 0.7457, 0.0862], ["Al", 0.5023, 0.9952, 0.0831], ["Ga", 0.7499, 0.2501, 0.0847], ["Al", 0.494, 0.5069, 0.0857], ["Ga", 0.752, 0.7541, 0.0811], ["As", 0.1196, 0.375, 0.0441], ["As", 0.3753, 0.1289, 0.0443], ["As", 0.1147, 0.8605, 0.0437], ["As", 0.3873, 0.6434, 0.043], ["As", 0.6167, 0.3746, 0.0458], ["As", 0.8782, 0.1266, 0.0419], ["As", 0.6213, 0.8711, 0.0348], ["As", 0.8859, 0.6322, 0.0368], ["Al", 0.0202, 0.2338, 0.9977], ["Ga", 0.2246, 0.0124, 0.011], ["Al", 0.0565, 0.7186, 0.9883], ["Ga", 0.2599, 0.5058, 0.0101], ["Al", 0.493, 0.2577, 0.9982], ["Ga", 0.7265, 0.032, 0.999], ["Al", 0.5433, 0.737, 0.9763], ["Ga", 0.7267, 0.5148, 0.0059], ["O", 0.1261, 0.1274, 0.9848], ["O", 0.9923, 0.5589, 0.634], ["Sn", 0.6918, 0.4377, 0.6626], ["Sn", 0.6987, 0.1167, 0.5111], ["Sn", 0.6014, 0.8126, 0.498], ["O", 0.6586, 0.9859, 0.474], ["O", 0.7671, 0.7785, 0.4796], ["Sn", 0.9548, 0.1637, 0.5759], ["O", 0.0137, 0.2595, 0.6269], ["Sn", 0.3293, 0.1973, 0.6976], ["Zr", 0.1246, 0.6009, 0.9097], ["O", 0.9671, 0.5354, 0.55], ["O", 0.6686, 0.989, 0.6264], ["O", 0.5957, 0.6592, 0.4507], ["Sn", 0.5925, 0.2293, 0.745], ["O", 0.2124, 0.2696, 0.7874], ["O", 0.9372, 0.8227, 0.7821], ["O", 0.2772, 0.5151, 0.8968], ["O", 0.4033, 0.4588, 0.8008], ["Sn", 0.1972, 0.082, 0.7859], ["O", 0.6379, 0.0447, 0.8691], ["Sn", 0.301, 0.8277, 0.8259], ["Sn", 0.8958, 0.3823, 0.5101], ["O", 0.9427, 0.3227, 0.7615], ["O", 0.3423, 0.0643, 0.8944], ["O", 0.2378, 0.8166, 0.8868], ["Sn", 0.3563, 0.3671, 0.9266], ["O", 0.0564, 0.7039, 0.8574], ["Zr", 0.2954, 0.8488, 0.5126], ["O", 0.8255, 0.0499, 0.5509], ["O", 0.4911, 0.4236, 0.5478], ["O", 0.3606, 0.1023, 0.8094], ["O", 0.2673, 0.4773, 0.7273], ["O", 0.7748, 0.4784, 0.9537], ["O", 0.8952, 0.576, 0.7904], ["O", 0.9386, 0.036, 0.621], ["O", 0.7364, 0.4609, 0.5187], ["O", 0.4057, 0.871, 0.7777], ["O", 0.1691, 0.9421, 0.8208], ["O", 0.0376, 0.7648, 0.937], ["O", 0.9626, 0.9514, 0.475], ["Sn", 0.3803, 0.9022, 0.9185], ["O", 0.6291, 0.9352, 0.7857], ["Sn", 0.436, 0.4629, 0.7047], ["O", 0.8199, 0.0612, 0.8049], ["O", 0.5963, 0.3751, 0.7101], ["O", 0.5408, 0.9607, 0.9356], ["Sn", 0.3857, 0.2822, 0.8088], ["O", 0.9566, 0.6393, 0.4779], ["O", 0.5071, 0.1297, 0.6974], ["Sn", 0.547, 0.7826, 0.7596], ["O", 0.1359, 0.5208, 0.7937], ["O", 0.6204, 0.1554, 0.9884], ["Sn", 0.2066, 0.1168, 0.9275], ["O", 0.3485, 0.9168, 0.5706], ["O", 0.7112, 0.4408, 0.7792], ["O", 0.4528, 0.4567, 0.4715], ["O", 0.1455, 0.5889, 0.445], ["Sn", 0.5935, 0.1393, 0.6453], ["O", 0.1215, 0.7694, 0.5182], ["O", 0.9215, 0.2588, 0.8656], ["O", 0.0735, 0.0462, 0.8948], ["O", 0.7794, 0.7527, 0.6256], ["O", 0.0109, 0.4868, 0.9053], ["Sn", 0.7909, 0.8757, 0.8086], ["O", 0.7419, 0.1674, 0.7259], ["O", 0.2339, 0.9957, 0.4954], ["O", 0.1126, 0.1435, 0.448], ["Sn", 0.2979, 0.5904, 0.7746], ["O", 0.8427, 0.3683, 0.6851], ["O", 0.3255, 0.703, 0.4769], ["Sn", 0.8461, 0.4749, 0.7414], ["O", 0.693, 0.7135, 0.7832], ["O", 0.3772, 0.335, 0.6654], ["Sn", 0.6543, 0.5643, 0.9194], ["Sn", 0.1722, 0.1587, 0.5081], ["O", 0.1529, 0.6001, 0.9744], ["Sn", 0.9406, 0.799, 0.5002], ["Sn", 0.4236, 0.5223, 0.8598], ["Sn", 0.5158, 0.8995, 0.5959], ["O", 0.912, 0.928, 0.8619], ["O", 0.8358, 0.2963, 0.5646], ["O", 0.497, 0.4844, 0.9154], ["Sn", 0.4434, 0.2836, 0.5094], ["O", 0.4654, 0.2371, 0.9451], ["O", 0.0155, 0.5022, 0.7181], ["Sn", 0.0054, 0.4117, 0.6638], ["O", 0.5963, 0.5922, 0.9831], ["Sn", 0.1152, 0.3857, 0.754], ["Sn", 0.9446, 0.0989, 0.8518], ["Sn", 0.8914, 0.1508, 0.7576], ["Sn", 0.6391, 0.703, 0.6653], ["O", 0.6448, 0.2972, 0.6255], ["Sn", 0.8776, 0.6185, 0.5937], ["O", 0.2539, 0.9634, 0.9584], ["O", 0.2857, 0.2708, 0.477], ["O", 0.5784, 0.5985, 0.8539], ["O", 0.9695, 0.0652, 0.7126], ["O", 0.8762, 0.4121, 0.4458], ["Zr", 0.8715, 0.3663, 0.912], ["O", 0.7937, 0.2319, 0.4813], ["O", 0.4485, 0.8838, 0.857], ["O", 0.4529, 0.9066, 0.4799], ["O", 0.6585, 0.742, 0.9349], ["O", 0.7776, 0.5135, 0.8765], ["O", 0.4159, 0.2844, 0.7455], ["O", 0.5143, 0.7575, 0.6266], ["O", 0.0178, 0.2347, 0.5243], ["Zr", 0.6137, 0.1492, 0.9247], ["O", 0.2028, 0.2868, 0.9223], ["O", 0.0308, 0.1219, 0.7973], ["Sn", 0.2889, 0.0799, 0.5915], ["O", 0.1272, 0.0827, 0.5665], ["O", 0.2563, 0.5457, 0.5408], ["Zr", 0.725, 0.5699, 0.8211], ["O", 0.5587, 0.1968, 0.803], ["O", 0.4572, 0.0665, 0.6144], ["O", 0.448, 0.6256, 0.7401], ["O", 0.711, 0.276, 0.9092], ["O", 0.3468, 0.6584, 0.8292], ["O", 0.4142, 0.7566, 0.9491], ["O", 0.5295, 0.167, 0.4743], ["O", 0.5957, 0.2185, 0.5467], ["O", 0.6428, 0.8976, 0.5534], ["Sn", 0.5189, 0.02, 0.8244], ["O", 0.116, 0.2929, 0.6963], ["O", 0.7596, 0.0152, 0.9418], ["Sn", 0.0563, 0.1293, 0.6676], ["O", 0.2291, 0.1118, 0.6484], ["Sn", 0.0652, 0.8667, 0.8861], ["O", 0.9423, 0.2859, 0.9579], ["O", 0.8925, 0.7868, 0.5605], ["O", 0.1947, 0.7394, 0.777], ["O", 0.3627, 0.3931, 0.9869], ["O", 0.3247, 0.1932, 0.5468], ["Sn", 0.0346, 0.6823, 0.7971], ["Sn", 0.1105, 0.5862, 0.5108], ["O", 0.4076, 0.3344, 0.8657], ["O", 0.7536, 0.5812, 0.6948], ["O", 0.7344, 0.5074, 0.6061], ["O", 0.2273, 0.084, 0.7264], ["Sn", 0.6811, 0.8937, 0.9048], ["O", 0.6054, 0.8223, 0.7055], ["O", 0.0548, 0.4325, 0.4863], ["Sn", 0.669, 0.3774, 0.5656], ["Sn", 0.4117, 0.5695, 0.5171], ["Sn", 0.8088, 0.9169, 0.5945], ["O", 0.4867, 0.7212, 0.5342], ["O", 0.5419, 0.5449, 0.6612], ["O", 0.7263, 0.7961, 0.8573]]}, "structure_after_r2scan": {"lattice_angstrom": [[11.347, 0.0, 0.0], [0.0, 11.347, 0.0], [0.0, 0.0, 32.993]], "sites_fractional": [["Al", 0.0232, 0.0227, 0.4359], ["Ga", 0.2289, 0.2436, 0.4255], ["Al", 0.9942, 0.5149, 0.444], ["Ga", 0.24, 0.6966, 0.4272], ["Al", 0.4989, 0.0391, 0.4492], ["Ga", 0.7859, 0.2762, 0.4284], ["Al", 0.5205, 0.5313, 0.4314], ["Ga", 0.7319, 0.7264, 0.4261], ["As", 0.1164, 0.383, 0.3864], ["As", 0.3794, 0.1208, 0.3902], ["As", 0.1312, 0.8696, 0.3938], ["As", 0.382, 0.6147, 0.3819], ["As", 0.6274, 0.3784, 0.3912], ["As", 0.8819, 0.1216, 0.3883], ["As", 0.6207, 0.8792, 0.387], ["As", 0.8784, 0.6219, 0.3866], ["Al", 1.0, 0.2498, 0.3444], ["Ga", 0.2507, 0.9949, 0.3468], ["Al", 0.003, 0.7554, 0.3463], ["Ga", 0.2469, 0.4945, 0.3431], ["Al", 0.5012, 0.2519, 0.3466], ["Ga", 0.7497, 0.0005, 0.3457], ["Al", 0.5011, 0.7537, 0.3437], ["Ga", 0.7496, 0.499, 0.3447], ["As", 0.1246, 0.125, 0.3009], ["As", 0.3754, 0.375, 0.3009], ["As", 0.1246, 0.625, 0.3009], ["As", 0.3754, 0.875, 0.3009], ["As", 0.6246, 0.125, 0.3009], ["As", 0.8754, 0.375, 0.3009], ["As", 0.6246, 0.625, 0.3009], ["As", 0.8754, 0.875, 0.3009], ["Al", 0.0, 0.0, 0.2579], ["Ga", 0.25, 0.25, 0.2579], ["Al", 0.0, 0.5, 0.2579], ["Ga", 0.25, 0.75, 0.2579], ["Al", 0.5, 0.0, 0.2579], ["Ga", 0.75, 0.25, 0.2579], ["Al", 0.5, 0.5, 0.2579], ["Ga", 0.75, 0.75, 0.2579], ["As", 0.1246, 0.375, 0.215], ["As", 0.3754, 0.125, 0.215], ["As", 0.1246, 0.875, 0.215], ["As", 0.3754, 0.625, 0.215], ["As", 0.6246, 0.375, 0.215], ["As", 0.8754, 0.125, 0.215], ["As", 0.6246, 0.875, 0.215], ["As", 0.8754, 0.625, 0.215], ["Al", 0.0, 0.25, 0.172], ["Ga", 0.25, 0.0, 0.172], ["Al", 0.0, 0.75, 0.172], ["Ga", 0.25, 0.5, 0.172], ["Al", 0.5, 0.25, 0.172], ["Ga", 0.75, 0.0, 0.172], ["Al", 0.5, 0.75, 0.172], ["Ga", 0.75, 0.5, 0.172], ["As", 0.1246, 0.125, 0.129], ["As", 0.3754, 0.375, 0.129], ["As", 0.1246, 0.625, 0.129], ["As", 0.3754, 0.875, 0.129], ["As", 0.6246, 0.125, 0.129], ["As", 0.8754, 0.375, 0.129], ["As", 0.6246, 0.625, 0.129], ["As", 0.8754, 0.875, 0.129], ["Al", 0.9956, 0.999, 0.0852], ["Ga", 0.2457, 0.2555, 0.0865], ["Al", 0.9953, 0.5029, 0.0848], ["Ga", 0.2521, 0.7498, 0.0866], ["Al", 0.5026, 0.9956, 0.0836], ["Ga", 0.7512, 0.2508, 0.0852], ["Al", 0.4906, 0.509, 0.0858], ["Ga", 0.7504, 0.7549, 0.0827], ["As", 0.1169, 0.374, 0.0435], ["As", 0.374, 0.1296, 0.0453], ["As", 0.1171, 0.8648, 0.0423], ["As", 0.3829, 0.6459, 0.0425], ["As", 0.6161, 0.3768, 0.046], ["As", 0.8824, 0.1296, 0.0412], ["As", 0.6221, 0.8703, 0.036], ["As", 0.8852, 0.6363, 0.0381], ["Al", 0.0268, 0.23, 0.9957], ["Ga", 0.2303, 0.0135, 0.0089], ["Al", 0.0477, 0.7211, 0.9903], ["Ga", 0.2488, 0.5131, 0.0097], ["Al", 0.5049, 0.2448, 0.0014], ["Ga", 0.7346, 0.0265, 0.0008], ["Al", 0.5652, 0.7692, 0.9678], ["Ga", 0.7247, 0.5234, 0.0087], ["O", 0.138, 0.1293, 0.981], ["O", 0.988, 0.5605, 0.6383], ["Sn", 0.6744, 0.4453, 0.6625], ["Sn", 0.6832, 0.1052, 0.5137], ["Sn", 0.5881, 0.8264, 0.4908], ["O", 0.6473, 0.9976, 0.4661], ["O", 0.7595, 0.7872, 0.48], ["Sn", 0.9517, 0.1676, 0.5788], ["O", 0.0037, 0.2596, 0.631], ["Sn", 0.3276, 0.1987, 0.6973], ["Zr", 0.1141, 0.5987, 0.9104], ["O", 0.9745, 0.5578, 0.5551], ["O", 0.668, 0.9669, 0.6215], ["O", 0.5918, 0.6609, 0.4499], ["Sn", 0.5739, 0.2309, 0.745], ["O", 0.1969, 0.2762, 0.7903], ["O", 0.9294, 0.8378, 0.7853], ["O", 0.2699, 0.5177, 0.8977], ["O", 0.3762, 0.4651, 0.8024], ["Sn", 0.1849, 0.0906, 0.7858], ["O", 0.639, 0.0364, 0.8708], ["Sn", 0.2891, 0.8336, 0.8234], ["Sn", 0.8868, 0.3671, 0.5095], ["O", 0.9272, 0.3313, 0.7656], ["O", 0.3926, 0.0715, 0.8981], ["O", 0.2379, 0.833, 0.8861], ["Sn", 0.3627, 0.3752, 0.9267], ["O", 0.0502, 0.7137, 0.8593], ["Zr", 0.2894, 0.8534, 0.5125], ["O", 0.8217, 0.0538, 0.5555], ["O", 0.4878, 0.4355, 0.5482], ["O", 0.3448, 0.1088, 0.8129], ["O", 0.2498, 0.484, 0.7283], ["O", 0.7689, 0.4696, 0.9571], ["O", 0.8801, 0.5926, 0.7904], ["O", 0.9462, 0.0352, 0.6246], ["O", 0.7391, 0.4609, 0.52], ["O", 0.3805, 0.8649, 0.7724], ["O", 0.1583, 0.9469, 0.8183], ["O", 0.0337, 0.7689, 0.9388], ["O", 0.9571, 0.9562, 0.477], ["Sn", 0.3941, 0.8929, 0.9152], ["O", 0.6032, 0.9472, 0.7846], ["Sn", 0.4213, 0.4715, 0.7051], ["O", 0.8136, 0.0557, 0.8079], ["O", 0.5808, 0.3814, 0.7119], ["O", 0.5609, 0.9247, 0.938], ["Sn", 0.3716, 0.2897, 0.8103], ["O", 0.9479, 0.6426, 0.479], ["O", 0.4916, 0.1276, 0.7009], ["Sn", 0.5261, 0.7889, 0.7551], ["O", 0.1182, 0.5266, 0.7961], ["O", 0.617, 0.1384, 0.9897], ["Sn", 0.2297, 0.1155, 0.9247], ["O", 0.3425, 0.9189, 0.5705], ["O", 0.6972, 0.4609, 0.7807], ["O", 0.447, 0.4623, 0.4722], ["O", 0.1394, 0.5861, 0.4478], ["Sn", 0.6121, 0.1349, 0.6485], ["O", 0.1157, 0.7755, 0.5181], ["O", 0.9096, 0.2562, 0.8664], ["O", 0.0913, 0.0503, 0.8915], ["O", 0.7966, 0.7594, 0.6314], ["O", 0.9954, 0.4891, 0.9057], ["Sn", 0.7666, 0.8789, 0.7996], ["O", 0.7296, 0.1718, 0.7335], ["O", 0.226, 0.0016, 0.498], ["O", 0.1098, 0.1464, 0.4496], ["Sn", 0.2782, 0.5961, 0.7749], ["O", 0.8249, 0.3754, 0.6873], ["O", 0.3209, 0.7063, 0.4772], ["Sn", 0.8294, 0.4848, 0.7423], ["O", 0.6811, 0.73, 0.7755], ["O", 0.3581, 0.3457, 0.6679], ["Sn", 0.6555, 0.5661, 0.925], ["Sn", 0.169, 0.1639, 0.5102], ["O", 0.1394, 0.6017, 0.9746], ["Sn", 0.9339, 0.8028, 0.5011], ["Sn", 0.4121, 0.5341, 0.8589], ["Sn", 0.5167, 0.9061, 0.5914], ["O", 0.9002, 0.9357, 0.8772], ["O", 0.8373, 0.3039, 0.5684], ["O", 0.4977, 0.5003, 0.9126], ["Sn", 0.4393, 0.2932, 0.5118], ["O", 0.4706, 0.2478, 0.949], ["O", 0.9983, 0.5069, 0.7205], ["Sn", 0.9898, 0.4125, 0.6664], ["O", 0.6047, 0.6169, 0.9835], ["Sn", 0.0993, 0.3925, 0.7562], ["Sn", 0.9389, 0.0961, 0.8548], ["Sn", 0.8811, 0.1593, 0.7617], ["Sn", 0.6363, 0.7105, 0.662], ["O", 0.6203, 0.3236, 0.623], ["Sn", 0.8782, 0.6266, 0.5974], ["O", 0.2738, 0.9661, 0.9559], ["O", 0.2785, 0.2784, 0.4796], ["O", 0.5505, 0.618, 0.8399], ["O", 0.9567, 0.0767, 0.7153], ["O", 0.8763, 0.403, 0.4465], ["Zr", 0.8608, 0.3601, 0.9137], ["O", 0.7832, 0.224, 0.4836], ["O", 0.4416, 0.8847, 0.8524], ["O", 0.4367, 0.9134, 0.4744], ["O", 0.6932, 0.7426, 0.9316], ["O", 0.7517, 0.517, 0.8768], ["O", 0.4002, 0.2897, 0.748], ["O", 0.531, 0.7533, 0.6163], ["O", 0.01, 0.23, 0.5251], ["Zr", 0.6038, 0.1362, 0.9265], ["O", 0.2181, 0.2813, 0.9155], ["O", 0.0201, 0.1282, 0.8007], ["Sn", 0.2924, 0.0835, 0.5928], ["O", 0.1274, 0.0935, 0.5698], ["O", 0.2552, 0.556, 0.5416], ["Zr", 0.7106, 0.5918, 0.8225], ["O", 0.5448, 0.2042, 0.805], ["O", 0.4578, 0.0644, 0.6167], ["O", 0.4302, 0.6292, 0.7412], ["O", 0.7036, 0.2633, 0.9129], ["O", 0.3152, 0.663, 0.8311], ["O", 0.429, 0.7431, 0.9428], ["O", 0.5124, 0.1719, 0.4768], ["O", 0.5939, 0.2279, 0.5462], ["O", 0.6087, 0.9404, 0.5407], ["Sn", 0.5104, 0.0343, 0.8285], ["O", 0.0983, 0.2998, 0.6999], ["O", 0.7649, 0.0179, 0.9433], ["Sn", 0.0567, 0.1341, 0.6723], ["O", 0.2261, 0.1191, 0.6496], ["Sn", 0.0644, 0.871, 0.8902], ["O", 0.9459, 0.2823, 0.9562], ["O", 0.8846, 0.7958, 0.5612], ["O", 0.1753, 0.744, 0.7752], ["O", 0.3472, 0.41, 0.9843], ["O", 0.3231, 0.2015, 0.5493], ["Sn", 0.0207, 0.6919, 0.7987], ["Sn", 0.1045, 0.5919, 0.5136], ["O", 0.413, 0.3437, 0.8659], ["O", 0.7395, 0.5886, 0.695], ["O", 0.731, 0.5258, 0.6074], ["O", 0.2094, 0.0964, 0.7262], ["Sn", 0.7195, 0.8942, 0.9016], ["O", 0.5814, 0.828, 0.7007], ["O", 0.044, 0.4362, 0.4916], ["Sn", 0.6662, 0.3853, 0.5674], ["Sn", 0.4096, 0.5789, 0.5169], ["Sn", 0.8243, 0.9214, 0.5998], ["O", 0.4855, 0.7341, 0.5312], ["O", 0.5274, 0.5562, 0.6632], ["O", 0.7337, 0.7929, 0.8509]]}, "definitions": "The barrier for holes is the channel's valence edge less the insulator's, and that for electrons is the insulator's conduction edge less the channel's. By our own rule, the glass's valence edge passes over one filled level for every 20 anions, which in oxides usually puts it 0.2 to 0.7 eV under the highest, and with nitrogen can put it further. Its conduction edge passes over up to as many empty levels that are spread over fewer than ten atoms.", "notes_on_the_results": {"why_null": "Most of this design's stacks have no gap, so charge can cross their interfaces and pin the line-up. The mean barriers are left null, as are those of each stack with no gap."}, "run_times": ["r²SCAN and HSE06 on the channel's crystal in our DFT code (8 atoms): 41 s on 16 vCPUs (AMD EPYC).", "melt, quench and vibrations of the glass with PET-MAD, 6 runs (111 atoms): 1,731 to 2,697 s each on 4 vCPUs (AMD EPYC).", "r²SCAN relaxation of the glass in our DFT code, 6 runs (111 atoms): 116 to 517 s each on 16 vCPUs (AMD EPYC, Intel Xeon).", "levels of the glass in our DFT code, once with HSE06 and twice with dielectric-dependent PBE0, 6 runs (111 atoms): 345 to 764 s each on 16 vCPUs (AMD EPYC, Intel Xeon).", "melt and quench of the insulator on the channel with PET-MAD, 10 runs (238 atoms): 561 to 1,138 s each on 16 vCPUs (AMD EPYC, Intel Xeon).", "r²SCAN relaxation of the stack in our DFT code, 10 runs (238 atoms): 282 to 430 s each on 16 vCPUs (AMD EPYC, Intel Xeon)."]}